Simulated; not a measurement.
{"formula": "BaRuZn3", "space_group": "Pm-3m", "property": "optical response and colour of a metal", "method": {"name": "r²SCAN", "program": "dft", "known_error": "In our tests on 21 metals, its reflectance near 633 nm missed the measured one by 4 percentage points in the median, but by 19 to 28 in copper, TiN and AuAl₂, and in an earlier test by 38 in VN."}, "notes": ["The spectrum is that of independent particles, without local fields or spin–orbit coupling. The free electrons' damping isn't calculated, but taken as 0.1 eV. The transitions between bands are smeared by 0.1 eV, and their lifetimes, which would smooth peaks and dips, are left out.", "A reflectance is a flat surface's at normal incidence, and the colour is that of its mirror reflection in daylight. They and ε are means over polarisations. The film is free-standing and has that mean ε, and the sunlight is AM1.5G. The sphere is far smaller than the wavelength, and a value for a range is a mean over photon energy. The dip is the lowest clear local minimum from 390 to 750 nm, and its place is only rough.", "The lowest plasmon is taken as the first energy at which ε₁ rises through zero with an ε₂ under 2, or under 5 if that zero is sharp. The strongest peak of energy loss can lie far higher. Over 8 eV ε₁ often grazes zero, so the plasmon can be many eV wide, and another zero could have counted. Its energy hasn't been tested against measurement."], "caution": "The crystal's structure or ground state is in some doubt; see the notes after the results.", "structure": {"cell": {"a": 4.865}, "sites": [["Ba", "1a", 0, 0, 0], ["Ru", "1b", 0.5, 0.5, 0.5], ["Zn", "3c", 0, 0.5, 0.5]], "relaxed_in": "r²SCAN", "starting_structure": "a calculated one from the Alexandria database"}, "values": {"unscreened_plasma_energy_of_free_electrons_eV": 3.67, "lowest_plasmon_eV": 11.96, "interband_onset_eV": null, "reflectance_percent": {"450 nm": 23, "550 nm": 37, "633 nm": 36, "650 nm": 34}, "permittivity_at_633_nm": {"ε1": 1.5, "ε2": 8.4}, "dip_in_reflectance": {"wavelength_nm": 420, "reflectance_percent": 16}, "interband_ε2": {"0.5 eV": 38, "0.75 eV": 42, "1 eV": 23, "1.25 eV": 7.8, "1.5 eV": 4.3, "2 eV": 8.2, "3 eV": 2.9, "5 eV": 7.7}, "colour_CIELAB": {"L*": 66, "a*": -5, "b*": 17, "C*": 18}, "sunlight_absorbed_by_an_opaque_piece_percent": 51, "daylight_through_a_10_nm_film_percent": 50, "absorption_of_a_small_sphere_in_water_um2_per_um3": {"400 to 700 nm": 24, "700 to 1350 nm": 15}, "mean_interband_ε2_from_800_to_2500_nm": 23}, "ground_state": {"method": "r²SCAN", "program": "dft", "energy_above_hull_meV_per_atom": 27, "magnetic_order": "none"}, "notes_on_the_results": {"notes": ["The mean ε₁ first rises through zero at 1.69 eV, but with an ε₂ of 4.7 that is too damped to count as a plasmon. With such a loss a zero counts only if its width is under a fifth of its energy, and this one's width is 0.40 eV. The lowest zero that is sharp, or has little loss, is the plasmon at 11.96 eV.", "Up to 8 eV, the mean ε₂ of the transitions between bands has local peaks of 8.1 at 2.0 eV and 11 at 4.4 eV. It is already over 1 at 0.3 eV, the lowest energy that is looked at, so no onset is given. A clear window, in which it stays under 1 just above the plasmon, is looked for only where the plasmon lies under 5 eV.", "Between 0.5 and 5 eV, a small sphere of it in water absorbs with its most prominent peak at 1.58 eV, where its cross-section for each volume is 39 μm² per μm³ and ε is −3.0 + 4.3i. By 5 eV that cross-section has risen further, to 62. The sphere's plasmon needs ε₁ near −3.5 and a small ε₂.", "The remaining notes are on the crystal's structure and ground state.", "Another structure of this formula, one built by analogy with a form of BaRhZn₃, in space group Imma, lies 22 meV per atom below the crystal."]}, "run_times": {"this_property": ["r²SCAN single point with independent-particle optics (5 atoms, 500 k-points, 75 bands, k·p interpolation between the k-points): 25 s on 4 vCPUs (Intel Xeon)."]}}